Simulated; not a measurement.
{"formula": "Sr2MgMoO6", "space_group": "I4/m", "property": "Raman spectrum", "method": {"name": "harmonic modes at Γ, from force constants, Born charges and Raman tensors by perturbation theory in r²SCAN, with Placzek's formula for a powder's areas at 532 nm and 300 K, off resonance", "program": "The DFT code, with our own scripts for the modes, their symmetries and their areas", "known_error": "In our tests on 40 insulators, half of 110 measured Raman lines were met within 1.4%, and nine in ten within 7%; the line of largest area was the one that is measured strongest in 8 of 10 crystals (whose spectra we took from memory), and no efficiency was set against a measured one."}, "notes": ["Strongest means of largest area. Widths aren't calculated, and a narrow line may stand taller.", "Only a few kinds of bond are examined in naming a mode's motion, so it may also stretch others.", "The remaining notes are on the crystal's structure and ground state.", "A measured crystal that otherwise matches it is reported with a distortion to a lower symmetry, which the calculated one lacks.", "The gap in r²SCAN is typically 20 to 30% too narrow, by our tests."], "caution": "Some of these results are doubtful; see the notes after them.", "structure": {"cell": {"a": 5.559, "c": 7.96}, "sites": [["Sr", "4d", 0, 0.5, 0.25], ["Mg", "2a", 0, 0, 0], ["Mo", "2b", 0, 0, 0.5], ["O", "4e", 0, 0, 0.259], ["O", "8h", 0.2239, 0.2946, 0]], "relaxed_in": "r²SCAN", "starting_structure": "a calculated one from the Materials Project"}, "values": {"lines_allowed_by_symmetry": 9, "strongest_line_cm-1": 823, "strongest_line_percent_of_area": 61, "strongest_line_efficiency_1e-9_per_cm_per_sr": 720, "total_efficiency_1e-9_per_cm_per_sr": 1200, "lines": [{"frequency_cm-1": 33, "symmetry": "Eg", "area_percent_of_strongest": null, "kinetic_energy_and_motion": "O 95%"}, {"frequency_cm-1": 137, "symmetry": "Eg", "area_percent_of_strongest": 13, "kinetic_energy_and_motion": "Sr 95%"}, {"frequency_cm-1": 143, "symmetry": "Bg", "area_percent_of_strongest": 6, "kinetic_energy_and_motion": "Sr 100%"}, {"frequency_cm-1": 160, "symmetry": "Ag", "area_percent_of_strongest": "<1", "kinetic_energy_and_motion": "O 100%"}, {"frequency_cm-1": 450, "symmetry": "Bg", "area_percent_of_strongest": 16, "kinetic_energy_and_motion": "O 100%"}, {"frequency_cm-1": 450, "symmetry": "Eg", "area_percent_of_strongest": 26, "kinetic_energy_and_motion": "O 100%"}, {"frequency_cm-1": 561, "symmetry": "Ag", "area_percent_of_strongest": "<1", "kinetic_energy_and_motion": "O 100%; stretches Mo–O"}, {"frequency_cm-1": 567, "symmetry": "Bg", "area_percent_of_strongest": 2, "kinetic_energy_and_motion": "O 100%; stretches Mo–O"}, {"frequency_cm-1": 823, "symmetry": "Ag", "area_percent_of_strongest": 100, "kinetic_energy_and_motion": "O 100%; stretches Mo–O"}], "optical_modes_by_where_symmetry_allows_them": {"Raman": "3Ag + 3Bg + 3Eg", "infrared": "4Au + 5Eu", "neither Raman nor infrared": "Bu"}, "mean_electronic_permittivity": 4.41}, "ground_state": {"method": "r²SCAN", "program": "dft", "energy_above_hull_meV_per_atom": 0, "magnetic_order": "none"}, "notes_on_the_results": {"notes": ["Its lines under 50 cm⁻¹ aren't counted among the strongest, in the shares or in the efficiencies. They lie close to the laser's own line, and their areas go nearly as the inverse square of an unsure frequency. As calculated, and in percent of the strongest line above 50 cm⁻¹, the area is 14 at 33 cm⁻¹.", "In the vibration at 823 cm⁻¹, with the largest move of an atom taken as 0.1 Å, the first-order changes of length include +0.10 Å for Mo–O (1.91 to 1.92 Å long) and −0.10 Å for Mg–O (2.06 Å long).", "For the three strongest lines above 50 cm⁻¹, the sites with at least 15% of the kinetic energy are: O2 (67%) and O1 (33%) in the Ag line at 823 cm⁻¹; O2 (53%) and O1 (47%) in the Eg line at 450 cm⁻¹; O2 (100%) in the Bg line at 450 cm⁻¹. An element's sites are numbered in the structure's order.", "With a least direct gap of only 2.59 eV in r²SCAN, the Raman strengths are rough, and in our test a gap of 1.2 eV gave ZnO the wrong strongest line. They grow fast as a gap narrows, so any error in the gap shows in them, and a laser of 2.33 eV that is near the real gap, or above it, gives other strengths, by resonance.", "A separate calculation of its harmonic spectrum, by frozen waves, found no imaginary mode at its own wavevectors."]}, "run_times": {"this_property": ["r²SCAN DFPT Γ-point phonons, permittivity and Born charges with their ground state (10 atoms, 5×5×5 k-mesh, further k-points of its own for the field's response): 13 s on 16 vCPUs (AMD EPYC).", "r²SCAN DFPT Raman tensors and χ⁽²⁾ with their ground state (10 atoms, 4×4×4 k-mesh, further k-points of its own for the field's response): 51 s on 16 vCPUs (AMD EPYC).", "Together these used 17 vCPU-minutes."]}}